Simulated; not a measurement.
{"formula": "Hf7Co2Bi2", "space_group": "Imm2", "property": "electric field gradients and quadrupole couplings", "method": {"name": "r²SCAN", "program": "dft", "known_error": "In our tests on 74 crystals, 83 quadrupole couplings of various elements lay typically 10% from the measured ones, and within 25% four times in five, though small ones can be far off."}, "notes": ["The gradients are for atoms at rest. Vzz is the tensor's principal value of largest size. A coupling is the size of eQVzz/h, for the isotope's tabulated quadrupole moment Q (Stone, IAEA, INDC(NDS)-0833, 2021, and for Bi arXiv:2503.19488). A site's number counts its element's sites in the structure's order. The gradients are calculated with harder PAW data than usual, which can change the gradients at elements other than Bi by about a tenth.", "Spin–orbit coupling is left out, which can move the gradients at and beside Hf and Bi. In our tests it moved some heavy elements' by next to nothing, and Bi's in Bi₂Se₃ by over half.", "The remaining notes are on the crystal's structure and ground state.", "r²SCAN puts the magnetic metals Cr, Fe and Co too low in energy beside many of their compounds, so one that has been made can seem unstable, most of all where that element is among its competing phases."], "caution": "Some of these results are doubtful; see the notes after them.", "values": {"sites": {"Hf1": {"Vzz_1e21_V_per_m2": 12.5, "asymmetry": 0.09, "isotope": "177Hf", "quadrupole_coupling_size_MHz": 1016, "highest_NQR_line_MHz": 217}, "Hf2": {"Vzz_1e21_V_per_m2": 4.69, "asymmetry": 0.22, "isotope": "177Hf", "quadrupole_coupling_size_MHz": 382, "highest_NQR_line_MHz": 81.5}, "Hf3": {"Vzz_1e21_V_per_m2": 14.8, "asymmetry": 0.13, "isotope": "177Hf", "quadrupole_coupling_size_MHz": 1206, "highest_NQR_line_MHz": 258}, "Hf4": {"Vzz_1e21_V_per_m2": 6.73, "asymmetry": 0.25, "isotope": "177Hf", "quadrupole_coupling_size_MHz": 548, "highest_NQR_line_MHz": 117}, "Co": {"Vzz_1e21_V_per_m2": 5.56, "asymmetry": 0.42, "isotope": "59Co", "quadrupole_coupling_size_MHz": 56.4, "highest_NQR_line_MHz": 11.9}, "Bi1": {"Vzz_1e21_V_per_m2": 47.1, "asymmetry": 0.19, "Vzz_axis": "along a", "isotope": "209Bi", "quadrupole_coupling_size_MHz": 481, "highest_NQR_line_MHz": 79.9}, "Bi2": {"Vzz_1e21_V_per_m2": -20.5, "asymmetry": 0.97, "isotope": "209Bi", "quadrupole_coupling_size_MHz": 209, "highest_NQR_line_MHz": 32.1}}}, "structure": {"cell": {"a": 3.47, "b": 14.738, "c": 9.009}, "sites": [["Hf", "2a", 0, 0, 0], ["Hf", "4d", 0, 0.1448, 0.4327], ["Hf", "4d", 0, 0.3193, 0.6358], ["Hf", "4d", 0, 0.3421, 0.277], ["Co", "4d", 0, 0.233, 0.948], ["Bi", "2a", 0, 0, 0.6675], ["Bi", "2b", 0, 0.5, 0.7825]], "relaxed_in": "r²SCAN", "starting_structure": "a calculated one from the Alexandria database"}, "ground_state": {"method": "r²SCAN", "program": "dft", "energy_above_hull_meV_per_atom": 71, "magnetic_order": "none"}, "notes_on_the_results": {"notes": ["By Löwdin's projections, Bi1's p orbital along the axis of Vzz holds 1.11 electrons, and the two across it 1.28 each on average; Bi2's p orbital along the axis of Vzz holds 1.27 electrons, and the two across it 1.20 each on average. These counts move charge from anions to cations, so they compare only between sites with like neighbours, and to about 0.03 electron. In our tests an imbalance of under 0.2 electron followed the gradient poorly.", "At Hf1, Hf2, Hf3, Hf4 and Co, a coarser mesh of k-points may change the gradient by up to a quarter, or by 0.04 × 10²¹ V/m² where it is small.", "Where the asymmetry is near 1, Vzz's sign and axis say little."]}, "run_times": {"this_property": ["r²SCAN single point with electric field gradients, 2 runs (11 atoms, 800 eV cutoff): 1.9 min (432 k-points) and 3.1 min (864 k-points) on 16 vCPUs (Intel Xeon).", "r²SCAN single point (11 atoms, 432 k-points): 77 s on 16 vCPUs (Intel Xeon).", "Together these used 1.7 vCPU-hours."]}}